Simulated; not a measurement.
{"formula": "Ca5YMg6", "space_group": "Immm", "property": "electric field gradients and quadrupole couplings", "method": {"name": "r²SCAN", "program": "dft", "known_error": "In our tests on 74 crystals, 83 quadrupole couplings of various elements lay typically 10% from the measured ones, and within 25% four times in five, though small ones can be far off."}, "notes": ["The gradients are for atoms at rest. Vzz is the tensor's principal value of largest size. A coupling is the size of eQVzz/h, for the isotope's tabulated quadrupole moment Q (Stone, IAEA, INDC(NDS)-0833, 2021). A site's number counts its element's sites in the structure's order."], "caution": "Some of these results are doubtful; see the notes after them.", "structure": {"cell": {"a": 5.574, "b": 7.878, "c": 16.736}, "sites": [["Ca", "2a", 0, 0, 0], ["Ca", "4i", 0, 0, 0.3321], ["Ca", "4j", 0.5, 0, 0.1648], ["Y", "2d", 0.5, 0, 0.5], ["Mg", "4h", 0, 0.2368, 0.5], ["Mg", "8l", 0, 0.2575, 0.1638]], "relaxed_in": "r²SCAN", "starting_structure": "a calculated one from the Alexandria database"}, "values": {"sites": {"Ca1": {"Vzz_1e21_V_per_m2": -1.16, "asymmetry": 0.17, "isotope": "43Ca", "quadrupole_coupling_size_MHz": 1.14, "highest_NQR_line_MHz": 0.244}, "Ca2": {"Vzz_1e21_V_per_m2": 0.6, "asymmetry": 0.12, "isotope": "43Ca", "quadrupole_coupling_size_MHz": 0.595, "highest_NQR_line_MHz": 0.127}, "Ca3": {"Vzz_1e21_V_per_m2": 0.17, "asymmetry": 0.13, "isotope": "43Ca", "quadrupole_coupling_size_MHz": 0.164, "highest_NQR_line_MHz": 0.035}, "Y": {"Vzz_1e21_V_per_m2": -1.0, "asymmetry": 0.04}, "Mg1": {"Vzz_1e21_V_per_m2": -0.39, "asymmetry": 0.95, "Vzz_axis": "along a", "isotope": "25Mg", "quadrupole_coupling_size_MHz": 1.88, "highest_NQR_line_MHz": 0.5}, "Mg2": {"Vzz_1e21_V_per_m2": -0.37, "asymmetry": 0.12, "Vzz_axis": "along its bonds to Ca and Y", "isotope": "25Mg", "quadrupole_coupling_size_MHz": 1.78, "highest_NQR_line_MHz": 0.532}}}, "ground_state": {"method": "r²SCAN", "program": "dft", "energy_above_hull_meV_per_atom": 19, "magnetic_order": "none"}, "notes_on_the_results": {"notes": ["At Ca1, Ca2, Ca3 and Y, a coarser mesh of k-points may change the gradient by up to a quarter, or by 0.04 × 10²¹ V/m² where it is small.", "Where the asymmetry is near 1, Vzz's sign and axis say little."]}, "run_times": {"this_property": ["r²SCAN single point with electric field gradients, 2 runs (12 atoms): 9 s (243 k-points) and 14 s (540 k-points) on 16 vCPUs (AMD EPYC)."]}}